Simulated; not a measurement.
{"formula": "Sc3Cu2Zn3", "space_group": "P-62m", "property": "electric field gradients and quadrupole couplings", "method": {"name": "r²SCAN", "program": "dft", "known_error": "In our tests on 74 crystals, 83 quadrupole couplings of various elements lay typically 10% from the measured ones, and within 25% four times in five, though small ones can be far off."}, "notes": ["The gradients are for atoms at rest. Vzz is the tensor's principal value of largest size. A coupling is the size of eQVzz/h, for the isotope's tabulated quadrupole moment Q (Stone, IAEA, INDC(NDS)-0833, 2021)."], "caution": "Some of these results are doubtful; see the notes after them.", "values": {"sites": {"Sc": {"Vzz_1e21_V_per_m2": 2.6, "asymmetry": 0.6, "isotope": "45Sc", "quadrupole_coupling_size_MHz": 13.8, "highest_NQR_line_MHz": 2.85}, "Cu": {"Vzz_1e21_V_per_m2": 3.0, "asymmetry": 0.0, "Vzz_axis": "along c", "isotope": "63Cu", "quadrupole_coupling_size_MHz": 16.0, "highest_NQR_line_MHz": 7.98}, "Zn": {"Vzz_1e21_V_per_m2": 5.13, "asymmetry": 0.68, "isotope": "67Zn", "quadrupole_coupling_size_MHz": 15.1, "highest_NQR_line_MHz": 4.22}}}, "structure": {"cell": {"a": 6.692, "c": 3.537}, "sites": [["Sc", "3f", 0.4028, 0, 0], ["Cu", "2d", "1/3", "2/3", 0.5], ["Zn", "3g", 0.767, 0, 0.5]], "relaxed_in": "r²SCAN", "starting_structure": "a calculated one from the Alexandria database"}, "ground_state": {"method": "r²SCAN", "program": "dft", "energy_above_hull_meV_per_atom": 67, "magnetic_order": "none"}, "notes_on_the_results": {"notes": ["By Löwdin's projections, Cu's d orbitals hold 9.69 electrons, and dxy + dx²−y² − (dxz + dyz)/2 − dz² is +0.02, with z along the axis of Vzz. These counts move charge from anions to cations, so they compare only between sites with like neighbours, and to about 0.03 electron. A positive imbalance makes Vzz more positive, but uneven p orbitals, which aren't counted, often outweigh it.", "At Sc and Zn, a coarser mesh of k-points may change the gradient by up to a quarter, or by 0.04 × 10²¹ V/m² where it is small."]}, "run_times": {"this_property": ["r²SCAN single point with electric field gradients (8 atoms, 3,312 k-points): 24 s on 16 vCPUs (AMD EPYC).", "r²SCAN single point with electric field gradients (8 atoms, 1,800 k-points): 58 s on 4 vCPUs (AMD EPYC).", "r²SCAN single point (8 atoms, 896 k-points): 41 s on 4 vCPUs (AMD EPYC).", "Together these used 13 vCPU-minutes."]}}